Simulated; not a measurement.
{"formula": "YN", "space_group": "Fm-3m", "property": "point defect", "of": {"defect": "Zr on Y's site"}, "method": {"name": "HSE06 supercell at one k-point, with the atoms held where r²SCAN left them after a search in PBEsol, and corrected for its size", "program": "VASP 6.6.1, with our DFT code for the band gap and the permittivities, and pydefect 0.10.1 for the correction", "known_error": "Twenty donors' levels were 0.13 eV from measured ones on average, but the eight deeper than 0.1 eV were 0.3 off and the worst 1.2."}, "notes": ["Charges from +1 to −1 were calculated, in a supercell of 54 atoms whose images lie 10.4 Å apart. There, at one mean-value k-point, away from Γ, VASP relaxed seven defect structures with PBEsol, and then, with r²SCAN, the best at each charge that the defect held. A relaxation stops, often at its first step in the second functional, once it is predicted to gain under 4 meV more in the first or 8 meV in the second, and that gain is counted. One that runs out of steps may have up to 50 meV left. The size correction (after Kumagai and Oba) uses a static permittivity of 79.", "Only the nearest neighbours are listed, so longer bonds may be left out.", "A shallow level's depth isn't the hybrid's own, since the model takes its mass and permittivity from the study in r²SCAN."], "caution": "Some of these results are doubtful; see the notes after them.", "structure": {"cell": {"a": 4.896}, "sites": [["Y", "4a", 0, 0, 0], ["N", "4b", 0.5, 0.5, 0.5]], "relaxed_in": "r²SCAN", "starting_structure": "a measured one from the Crystallography Open Database"}, "values": {"host_band_gap_eV": 1.1, "stable_charges": [1, 0], "further_charges_may_be_stable": true, "transition_levels": [{"charges": "+1/0", "above_valence_band_eV": 1.1, "below_conduction_band_eV": 0.0, "kind": "shallow donor"}]}, "ground_state": {"method": "r²SCAN", "program": "our DFT code", "energy_above_hull_meV_per_atom": 0, "magnetic_order": "none"}, "notes_on_the_results": {"notes": ["VASP then ran HSE06 on two of the defect's structures and on the perfect cell, with the atoms held. Those are the states that were stable in r²SCAN or might become so, and the hybrid hasn't tested any other charge. The valence-band top is the perfect cell's highest level, moved by r²SCAN's step from its k-point to the true top, and the gap of 1.1 eV is HSE06's by our DFT code.", "As the Fermi level rises through the gap, the defect's charge goes from +1 to 0. (+1/0) is shallow: no deeper state of its electron was found, and a hydrogen-like model with a calculated band mass of 0.23 free-electron masses binds it by under 0.01 eV. No negative state was found to be stable in the gap.", "Counting from the valence-band top, the study from r²SCAN's energies, in the same gap, has (+1/0) shallow, under 0.01 eV from the conduction-band bottom by a hydrogen-like model.", "At a charge of +1, it has 6 N at 2.31 to 2.34 Å, where Y had 6 N at 2.45 Å.", "In HSE06 some of the charge is in a band at a charge of 0, so that state is left out.", "Where Zr has a partly filled d or f shell, its levels are less sure, since its structures and spins are r²SCAN's, and a hybrid too can misplace such a shell. At a charge of −1 the extra electrons spread widely from each of the search's usual starting structures that settled in PBEsol, whose conduction band lies too low. So three distorted starting structures were relaxed again at a k-point where that band lies 0.46 eV higher. None gave a settled structure with those electrons localised in the gap. A DX centre isn't ruled out.", "These further numbers aren't settled. A state at a charge of 0 isn't counted, since some of the charge is in a band. If it is counted, then by HSE06's own states, at +1 and 0, (+1/0) lies 0.62 eV inside the conduction band. The energy of so spread an electron depends on the cell. At its one k-point, the perfect crystal's lowest empty level lies 0.89 eV above the conduction-band bottom, and the electron gains up to 0.17 eV by exchange with itself.", "The remaining notes are on the crystal's structure and ground state.", "At its size, the gap in r²SCAN is typically 20 to 40% too narrow, by our tests, and can be under half the real one."]}, "run_times": {"this_property": ["Our DFT code, r²SCAN single point (2 atoms, 7×7×7 k-mesh): 4 s on 4 vCPUs (AMD EPYC).", "Our DFT code, HSE06 single point (2 atoms, 8×8×8 k-mesh): 4 s on 16 vCPUs (AMD EPYC).", "Our DFT code, r²SCAN single point with band energies (2 atoms, 9×9×9 k-mesh, bands at 4 k-points): 7 s on 4 vCPUs (Intel Xeon).", "Our DFT code, r²SCAN DFPT Γ-point phonons, permittivity and Born charges with their ground state (2 atoms, 9×9×9 k-mesh, 15×15×15 k-mesh for the density and further k-points of its own for the field's response): 22 s on 4 vCPUs (Intel Xeon).", "pydefect, finite-size charge corrections, 7 runs: 2 to 3 s each on 4 vCPUs, summing to 17 s.", "Its runs, timed or not, include those on the perfect crystal, and the semilocal search for the defect's structures."]}}